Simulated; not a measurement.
{"material": "amorphous SiO₂/largely crystalline HfO₂ with an oxide layer of 75% La and 25% Mg", "family": "dipole layers between amorphous silica and largely crystalline hafnia", "design": {"dopant": "La", "codopant": "Mg", "share": 25}, "added_cations_1e14_per_cm2": {"La": 5.44, "Mg": 1.81}, "method": "Learned potentials made this structure. NEP89 quenched the two films, and PET-MAD relaxed them, and then, with every mass set to 25 u, melted the middle of the stack at 5000 K, held it at 3200 K for 4.5 ps, cooled it to 1400 K in 9 ps and then to 100 K, and relaxed it. r²SCAN at 500 eV (PAW, Γ point, dipole correction) then relaxed it for up to 12 steps, towards 0.12 eV/Å. Atoms tagged 0 stayed where the potentials put them, and those tagged 2 moved as one body. The undoped stacks' and crystalline oxides' values were calculated beforehand in the DFT code, with the same PAW files. A threshold shift is the vacuum step of a blank, which is the same stack with a layer of HfO₂, less this stack's.", "check_against_measurements": "This method missed its check: for six elements, differences between mean shifts were 0.32 V off, where 0.25 was allowed and predicting no change gives 0.44. That supports a large change's direction, and not its size. The other quantities are unchecked.", "limits": "There is no silicon channel, gate metal or fixed charge, and the layer was put at the interface by hand. The potentials have no explicit long-range electrostatics. PET-MAD's energies favour large dipoles more than r²SCAN's do, so it probably exaggerates differences between layers. The slab's free faces can set its gap. The melt's height is fixed by an assumed volume for each oxide, which the added thickness mostly repeats.", "note": "This is one small glass. Its step scatters from glass to glass by 0.6 to 1.2 V, depending on the layer, so only the mean of many is a prediction. A state's shares are as the DFT code divides it among the atoms, and another division would give other shares.", "zero_of_the_shifts": "The blank only adds HfO₂ to HfO₂, which should shift nothing, yet its vacuum step lies 0.26 ± 0.05 V from that of the stack with no layer, for an unknown cause. So the zero of these shifts is unsure by about that much, and those from the blank were mostly more negative than the measured ones.", "threshold_shift_of_all_cells_V": {"mean": -0.544, "standard_error": 0.069, "cells": 126, "mean_from_the_stack_with_no_layer": -0.279}, "r2SCAN": {"vacuum_step_hafnia_less_silica_eV": -0.513, "slab_gap_eV": 4.114, "highest_filled_state_shares": {"O": 0.95, "Si": 0.0, "Hf": 0.03, "Mg": 0.0, "La": 0.01}, "lowest_empty_state_shares": {"O": 0.24, "Si": 0.04, "Hf": 0.04, "Mg": 0.02, "La": 0.66}, "threshold_shift_V": -1.177, "largest_force_left_eV_per_angstrom": 0.064, "dopants": {"La": {"effective_coordination_number": 5.26, "oxygen_bond_angstrom": 2.425, "share_of_its_oxygens_on_Si": 0.52, "share_of_its_oxygens_on_Hf": 0.59}, "Mg": {"effective_coordination_number": 3.67, "oxygen_bond_angstrom": 2.064, "share_of_its_oxygens_on_Si": 1.0, "share_of_its_oxygens_on_Hf": 0.0}}, "Si_O_Si_bridges": 39, "oxygens_on_one_Si": 18, "O_O_bonds": 0}, "structure_from_the_learned_potentials": {"cell_angstrom": [10.5, 10.5, 29.0], "elements": "O O O O O O O O O Si O O Si Si O Si Si Si O O O O O O O Si O O O O O Si O O O O O O O O O O Si Si Si O Si O O O Si O O O Si Si O O Si Si Si O Si O Si Si O O Si O Si Si O Hf O O O O O O O Hf Hf O O O Hf Hf O Hf O O O Hf Hf O Hf O O O Hf O O O O O O Hf O O O O Hf O O Hf O Hf Hf O O O O Hf O Hf O O O O O Hf O Hf Hf O Hf Hf O Hf O Hf O O Mg La O O O O O O La O O La O O La La La Mg O", "tags": "1001000100101011101011011101100011011110001100100000001011101111101100002221211212211121211222111111121212112122211111221221121112222212212221221111111111111111111", "positions_angstrom": [[4.287, 2.908, 8.493], [7.977, 2.748, 6.789], [0.426, 9.484, 7.371], [2.254, 2.278, 10.143], [2.584, 2.646, 5.661], [4.185, 0.449, 6.122], [9.515, 9.741, 5.184], [1.812, 6.145, 9.829], [2.039, 4.202, 7.688], [7.746, 1.691, 7.984], [2.161, 0.818, 12.384], [6.371, 1.012, 7.528], [3.268, 1.697, 9.031], [0.568, 9.525, 5.745], [10.042, 7.324, 18.173], [5.073, 4.239, 9.117], [2.879, 3.711, 13.853], [9.56, 9.828, 8.159], [6.099, 9.069, 10.369], [1.297, 8.131, 5.247], [8.503, 6.492, 9.852], [4.099, 0.44, 9.656], [8.597, 4.931, 5.547], [9.072, 5.984, 12.53], [7.524, 2.26, 9.468], [3.114, 0.673, 13.722], [0.085, 3.268, 6.159], [6.273, 5.775, 12.522], [4.289, 4.419, 13.509], [8.351, 9.051, 7.403], [9.152, 0.88, 7.989], [5.559, 10.349, 6.78], [4.642, 0.434, 13.376], [7.865, 3.975, 11.44], [2.138, 6.81, 7.423], [1.988, 3.447, 12.466], [9.453, 9.2, 9.633], [6.916, 1.58, 11.877], [2.988, 2.188, 14.481], [9.245, 4.48, 8.131], [2.243, 1.184, 7.814], [7.773, 6.522, 7.498], [7.706, 5.048, 12.637], [2.748, 7.136, 10.83], [9.147, 3.828, 6.623], [1.614, 5.299, 5.364], [10.11, 5.67, 18.096], [8.038, 7.598, 5.162], [1.598, 0.23, 5.412], [6.657, 4.666, 8.758], [1.607, 3.85, 6.169], [4.051, 5.562, 8.681], [10.165, 6.702, 6.527], [6.602, 9.758, 5.641], [6.854, 2.801, 10.873], [1.216, 6.734, 6.088], [10.466, 2.093, 11.672], [4.259, 7.106, 13.824], [4.729, 9.411, 9.603], [2.69, 1.112, 6.244], [4.687, 5.87, 12.871], [3.856, 6.138, 11.488], [9.016, 7.44, 13.356], [3.519, 8.349, 10.026], [1.564, 2.103, 11.593], [8.066, 5.465, 8.679], [5.411, 3.594, 10.606], [9.266, 8.529, 12.203], [8.619, 6.443, 6.126], [5.19, 9.317, 8.012], [2.451, 5.576, 8.436], [8.099, 9.102, 5.792], [5.522, 3.994, 22.021], [4.053, 7.495, 23.408], [2.757, 2.248, 23.783], [6.89, 5.753, 20.193], [5.199, 9.244, 23.834], [9.365, 2.183, 19.19], [7.829, 10.116, 14.656], [8.052, 3.996, 21.831], [7.179, 4.025, 18.151], [6.639, 5.744, 22.312], [1.388, 2.247, 22.308], [4.106, 9.35, 19.959], [2.636, 2.88, 17.808], [4.643, 7.344, 18.583], [1.39, 9.246, 22.306], [0.528, 9.254, 18.289], [10.45, 2.244, 23.835], [5.579, 9.271, 18.387], [6.248, 5.558, 16.342], [2.758, 9.249, 23.781], [2.756, 5.75, 23.782], [4.052, 0.494, 23.411], [0.708, 2.446, 17.999], [7.117, 2.336, 16.054], [2.815, 3.906, 19.633], [7.074, 0.316, 18.064], [9.534, 1.494, 14.132], [7.994, 4.331, 14.082], [7.659, 4.26, 16.108], [2.802, 7.496, 21.824], [1.547, 9.213, 20.153], [5.197, 5.744, 23.834], [0.755, 4.558, 18.195], [8.007, 5.747, 23.788], [2.046, 8.067, 17.844], [8.64, 0.986, 15.845], [0.272, 3.997, 22.022], [9.415, 9.354, 19.642], [0.273, 7.497, 22.021], [10.451, 9.246, 23.834], [9.303, 7.496, 23.414], [1.481, 2.339, 20.137], [6.949, 2.191, 20.208], [8.201, 3.757, 19.8], [7.261, 7.528, 18.252], [2.918, 7.664, 19.627], [4.051, 3.994, 23.412], [8.053, 0.496, 21.829], [2.104, 5.815, 20.142], [8.009, 2.248, 23.789], [8.054, 7.495, 21.83], [3.004, 0.568, 19.644], [4.094, 2.211, 19.92], [6.64, 2.246, 22.314], [7.584, 7.487, 14.079], [1.418, 0.537, 18.205], [6.914, 9.226, 20.171], [2.802, 0.496, 21.825], [5.524, 0.496, 22.022], [9.305, 0.494, 23.412], [0.274, 0.496, 22.018], [1.388, 5.748, 22.308], [5.918, 5.839, 18.344], [5.199, 2.245, 23.838], [6.64, 9.246, 22.311], [8.136, 0.487, 19.702], [5.526, 7.495, 22.02], [9.302, 3.995, 23.415], [8.008, 9.248, 23.786], [8.436, 7.538, 19.802], [2.8, 3.996, 21.827], [10.45, 5.746, 23.836], [7.581, 8.241, 9.405], [1.974, 7.694, 14.334], [9.218, 5.413, 16.742], [1.582, 7.623, 11.845], [9.681, 9.99, 16.858], [9.998, 2.602, 16.377], [5.9, 8.852, 16.422], [9.309, 5.527, 19.544], [8.275, 8.082, 16.219], [2.576, 9.846, 14.522], [1.877, 4.692, 14.647], [8.802, 0.423, 12.26], [10.156, 7.474, 14.512], [4.49, 4.566, 18.738], [5.218, 2.332, 17.824], [10.373, 3.541, 13.983], [5.662, 9.14, 14.2], [10.157, 7.519, 10.744], [4.296, 0.303, 17.984]]}, "structure_after_r2SCAN": {"cell_angstrom": [10.5, 10.5, 29.0], "elements": "O O O O O O O O O Si O O Si Si O Si Si Si O O O O O O O Si O O O O O Si O O O O O O O O O O Si Si Si O Si O O O Si O O O Si Si O O Si Si Si O Si O Si Si O O Si O Si Si O Hf O O O O O O O Hf Hf O O O Hf Hf O Hf O O O Hf Hf O Hf O O O Hf O O O O O O Hf O O O O Hf O O Hf O Hf Hf O O O O Hf O Hf O O O O O Hf O Hf Hf O Hf Hf O Hf O Hf O O Mg La O O O O O O La O O La O O La La La Mg O", "tags": "1001000100101011101011011101100011011110001100100000001011101111101100002221211212211121211222111111121212112122211111221221121112222212212221221111111111111111111", "positions_angstrom": [[4.297, 2.91, 8.472], [7.977, 2.748, 6.789], [0.426, 9.484, 7.371], [2.244, 2.364, 10.103], [2.584, 2.646, 5.661], [4.185, 0.449, 6.122], [9.515, 9.741, 5.184], [1.794, 6.144, 9.815], [2.039, 4.202, 7.688], [7.746, 1.691, 7.984], [2.129, 1.026, 12.381], [6.371, 1.012, 7.528], [3.258, 1.725, 9.025], [0.568, 9.525, 5.745], [9.786, 7.68, 18.144], [5.072, 4.244, 9.108], [2.747, 3.955, 13.811], [9.56, 9.828, 8.159], [6.015, 9.08, 10.406], [1.297, 8.131, 5.247], [8.495, 6.493, 9.859], [4.064, 0.455, 9.65], [8.597, 4.931, 5.547], [8.979, 6.103, 12.52], [7.524, 2.282, 9.465], [2.977, 0.944, 13.79], [0.085, 3.268, 6.159], [6.188, 5.883, 12.472], [4.215, 4.586, 13.576], [8.351, 9.051, 7.403], [9.152, 0.88, 7.989], [5.559, 10.349, 6.78], [4.547, 0.896, 13.582], [7.81, 4.037, 11.45], [2.138, 6.81, 7.423], [1.981, 3.672, 12.364], [9.462, 9.211, 9.631], [6.911, 1.599, 11.855], [2.655, 2.458, 14.511], [9.245, 4.48, 8.131], [2.243, 1.184, 7.814], [7.773, 6.522, 7.498], [7.614, 5.155, 12.601], [2.681, 7.174, 10.813], [9.147, 3.828, 6.623], [1.614, 5.299, 5.364], [9.861, 6.028, 18.065], [8.038, 7.598, 5.162], [1.598, 0.23, 5.412], [6.657, 4.666, 8.758], [1.607, 3.85, 6.169], [4.051, 5.562, 8.681], [10.165, 6.702, 6.527], [6.602, 9.758, 5.641], [6.836, 2.831, 10.866], [1.216, 6.734, 6.088], [10.447, 2.281, 11.653], [4.168, 7.287, 13.763], [4.678, 9.421, 9.585], [2.69, 1.112, 6.244], [4.615, 6.015, 12.872], [3.792, 6.198, 11.479], [8.892, 7.586, 13.301], [3.449, 8.378, 9.993], [1.547, 2.294, 11.558], [8.066, 5.465, 8.679], [5.389, 3.604, 10.598], [9.128, 8.622, 12.096], [8.619, 6.443, 6.126], [5.19, 9.317, 8.012], [2.451, 5.576, 8.436], [8.099, 9.102, 5.792], [5.236, 4.355, 21.92], [3.767, 7.855, 23.308], [2.471, 2.608, 23.682], [6.604, 6.106, 20.08], [4.913, 9.605, 23.733], [9.092, 2.524, 19.117], [7.653, 10.36, 14.568], [7.766, 4.356, 21.73], [6.923, 4.347, 18.067], [6.353, 6.105, 22.211], [1.102, 2.608, 22.208], [3.85, 9.696, 19.856], [2.357, 3.235, 17.7], [4.379, 7.678, 18.464], [1.103, 9.607, 22.205], [0.262, 9.605, 18.223], [10.164, 2.605, 23.734], [5.32, 9.608, 18.266], [6.118, 5.876, 16.229], [2.472, 9.61, 23.68], [2.47, 6.111, 23.681], [3.766, 0.855, 23.31], [0.434, 2.792, 17.931], [6.855, 2.626, 15.973], [2.563, 4.27, 19.517], [6.822, 0.647, 17.946], [9.461, 1.663, 14.149], [7.898, 4.479, 14.057], [7.507, 4.52, 16.072], [2.516, 7.857, 21.723], [1.287, 9.564, 20.052], [4.911, 6.104, 23.733], [0.5, 4.905, 18.146], [7.721, 6.108, 23.687], [1.77, 8.406, 17.74], [8.364, 1.262, 15.787], [-0.014, 4.358, 21.921], [9.143, 9.718, 19.566], [-0.013, 7.857, 21.92], [10.165, 9.607, 23.733], [9.017, 7.856, 23.313], [1.21, 2.707, 20.026], [6.677, 2.539, 20.11], [7.932, 4.094, 19.719], [6.995, 7.882, 18.163], [2.666, 8.014, 19.519], [3.765, 4.354, 23.311], [7.767, 0.857, 21.728], [1.853, 6.178, 20.036], [7.723, 2.608, 23.688], [7.768, 7.856, 21.729], [2.749, 0.918, 19.541], [3.824, 2.563, 19.822], [6.354, 2.607, 22.213], [7.454, 7.691, 13.993], [1.141, 0.89, 18.104], [6.633, 9.585, 20.068], [2.516, 0.857, 21.724], [5.238, 0.857, 21.921], [9.019, 0.855, 23.312], [-0.012, 0.857, 21.917], [1.102, 6.108, 22.207], [5.673, 6.178, 18.208], [4.913, 2.606, 23.738], [6.354, 9.606, 22.21], [7.854, 0.834, 19.606], [5.24, 7.856, 21.92], [9.016, 4.356, 23.314], [7.722, 9.609, 23.686], [8.16, 7.898, 19.72], [2.514, 4.357, 21.726], [10.164, 6.107, 23.735], [7.59, 8.279, 9.597], [1.887, 7.822, 14.41], [8.986, 5.797, 16.704], [1.501, 7.675, 11.804], [9.392, 10.306, 16.812], [9.629, 2.994, 16.332], [5.659, 9.157, 16.305], [9.045, 5.868, 19.495], [8.065, 8.336, 16.136], [2.515, 10.031, 14.476], [1.74, 5.016, 14.5], [8.847, 0.534, 12.277], [10.046, 7.702, 14.438], [4.233, 4.907, 18.588], [4.941, 2.677, 17.692], [10.262, 3.719, 13.899], [5.479, 9.436, 14.082], [10.155, 7.565, 10.753], [4.021, 0.642, 17.881]]}, "run_times": ["melt and quench of 2 cells with the learned potential PET-MAD, 64 runs (163 atoms): 2,056 to 5,463 s each on 4 vCPUs (AMD EPYC, Intel Xeon).", "r²SCAN relaxation, 126 runs (163 atoms): 130 to 1,142 s each on 16 vCPUs (AMD EPYC, Intel Xeon).", "HSE06 single point, 4 runs (163 atoms): 418 to 1,018 s each on 16 vCPUs (AMD EPYC, Intel Xeon)."]}